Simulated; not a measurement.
{"series": "Loss of SMe2 from MCp(CO)(SMe2) as a neutral molecule, in the gas", "what_changes": "the central atom, M", "about": "These values are gathered from the members' own records, and the series may have further members that aren't given here. A pair of members is compared in the methods that have both. The methods disagree on it if two put it in opposite orders, each by more than any stated margin, and it's otherwise too close to tell if one is within that margin. Signs are counted likewise. A percentage is null where the mean size is within the margin. Agreement between methods doesn't show that they're right.", "quantities": [{"quantity": "the reaction's enthalpy at 298 K, in kJ/mol", "methods_and_checks": ["Single points, in Gaussian bases, on PBE0-D3(BJ) structures, with shared vibrational and spin–orbit terms. CCSD(T) is in a triple-zeta basis, with MP2's correction to quadruple zeta. A member may never have been made. The check that follows covers only the members that are marked as within it. On 25 measured binding enthalpies of neutral ligands (mostly CO on transition metals, and amines and ethers on group 13), ωB97M-V is off by a mean of 13 kJ/mol (12%), and misses the marks that were set beforehand."], "members": [{"member": "CoCp(CO)(SMe2)", "note": "It's within the check. ωB97M-V's reaction energy is 60 kJ/mol below CCSD(T)'s 128 (both electronic), so the main value is unsure. In ωB97M-V the triplet of CoCp(CO)(SMe2) is only 11 kJ/mol higher, which is too little to be sure of its spin. CCSD(T) is unsure for CoCp(CO)(SMe2), whose T1 diagnostic is 0.042. CCSD(T) is unsure for CoCp(CO), whose T1 diagnostic is 0.040. Its own record has more doubts.", "ωB97M-V": 59.9, "PBE0-D3(BJ)": 65.2, "r²SCAN-D4": 109.5, "ωB97M(2)": 227.6, "CCSD(T)": 119.9}, {"member": "RhCp(CO)(SMe2)", "note": "The DFT code warned of RhCp(CO) in r²SCAN-D4 (changed spin), so that method's value is less sure. In ωB97M-V the triplet of RhCp(CO) is only 9 kJ/mol higher, which is too little to be sure of its spin.", "ωB97M-V": 163.9, "PBE0-D3(BJ)": 176.0, "r²SCAN-D4": 183.0, "ωB97M(2)": 188.1, "CCSD(T)": 180.1}, {"member": "IrCp(CO)(SMe2)", "note": "In ωB97M-V the broken-symmetry singlet (a mixture of spins, with ⟨S²⟩ = 0.63 in ωB97M-V) of IrCp(CO) is only 8 kJ/mol higher, which is too little to be sure of its spin.", "ωB97M-V": 202.6, "PBE0-D3(BJ)": 211.1, "r²SCAN-D4": 205.2, "ωB97M(2)": 229.4, "CCSD(T)": 217.9}], "agreement": {"margin": 4.0, "all methods": {"on_each_member's_sign": {"agree": 3, "disagree": 0}, "on_each_pair's_order": {"agree": 1, "disagree": 1, "too_close_to_tell": 1}}, "PBE0-D3(BJ) against ωB97M-V": {"on_each_member's_sign": {"agree": 3, "disagree": 0}, "on_each_pair's_order": {"agree": 3, "disagree": 0}, "mean_difference": 8.63, "mean_absolute_difference_as_percent_of_the_mean_size": 6.1, "mean_absolute_difference_in_changes_between_members_as_percent_of_their_mean_size": 4.8}, "r²SCAN-D4 against ωB97M-V": {"on_each_member's_sign": {"agree": 3, "disagree": 0}, "on_each_pair's_order": {"agree": 3, "disagree": 0}, "mean_difference": 23.8, "mean_absolute_difference_as_percent_of_the_mean_size": 16.7, "mean_absolute_difference_in_changes_between_members_as_percent_of_their_mean_size": 32.9}, "ωB97M(2) against ωB97M-V": {"on_each_member's_sign": {"agree": 3, "disagree": 0}, "on_each_pair's_order": {"agree": 1, "disagree": 1, "too_close_to_tell": 1}, "mean_difference": 72.9, "mean_absolute_difference_as_percent_of_the_mean_size": 51.3, "mean_absolute_difference_in_changes_between_members_as_percent_of_their_mean_size": 100.6}, "CCSD(T) against ωB97M-V": {"on_each_member's_sign": {"agree": 3, "disagree": 0}, "on_each_pair's_order": {"agree": 3, "disagree": 0}, "mean_difference": 30.5, "mean_absolute_difference_as_percent_of_the_mean_size": 21.5, "mean_absolute_difference_in_changes_between_members_as_percent_of_their_mean_size": 31.3}}}, {"quantity": "the length of the bond that breaks, in Å", "methods_and_checks": ["Relaxed in PBE0-D3(BJ), in the DFT code. On 33 measured gas-phase bond lengths, PBE0-D3(BJ) is off by a mean of 0.009 Å (0.5%), and passes the marks that were set beforehand."], "members": [{"member": "CoCp(CO)(SMe2)", "PBE0-D3(BJ)": 2.14}, {"member": "RhCp(CO)(SMe2)", "PBE0-D3(BJ)": 2.266}, {"member": "IrCp(CO)(SMe2)", "PBE0-D3(BJ)": 2.249}]}]}